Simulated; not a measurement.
{"formula": "Cs3AcBi2Se6", "space_group": "C2/m", "property": "spin–orbit splittings at the band edges", "method": {"name": "r²SCAN with spin–orbit coupling", "program": "dft", "known_error": "In our tests on 11 semiconductors with no atom heavier than tellurium, r²SCAN's split-off energies were typically 5% under the measured ones (in Carrier and Wei, arXiv:cond-mat/0403409), while its gaps are usually too narrow, and its spin splittings have had only one test against measurement (Sakano et al., arXiv:1205.3005)."}, "notes": ["The bands, and so the gap, were made self-consistent with spin–orbit coupling, with no atom moved.", "The crystal has an inversion, which with time reversal keeps every level twofold, so no band's spins are split.", "Coordinates of k are in the reciprocal axes of the conventional cell.", "The remaining notes are on the crystal's structure and ground state.", "Without spin–orbit coupling, the gap in r²SCAN+rVV10 of a compound of Pb, Bi or Po can be far wider than the real one, as it is in PbTe and Bi₂Te₃.", "With spin–orbit coupling a gap in r²SCAN+rVV10 is usually too narrow, so it needn't be nearer the real one than the gap without."], "values": {"r²SCAN_gap_without_the_coupling_eV": 2.38, "r²SCAN_gap_with_the_coupling_eV": 1.78, "valence_top_at": "near k = (0.11, 0.01, −0.27)", "conduction_bottom_at": "zone-boundary point k = (0, 0, 0.5)", "valence_spin_splitting_meV": 0, "valence_spin_splitting_coefficient_α_eV_Å": 0, "conduction_spin_splitting_meV": 0, "conduction_spin_splitting_coefficient_α_eV_Å": 0}, "structure": {"cell": {"a": 7.623, "b": 13.203, "c": 8.738, "beta": 106.94}, "sites": [["Cs", "2a", 0, 0, 0], ["Cs", "4g", 0, 0.3359, 0], ["Bi", "4h", 0, 0.1668, 0.5], ["Ac", "2d", 0, 0.5, 0.5], ["Se", "4i", 0.2185, 0, 0.6949], ["Se", "8j", 0.2389, 0.3268, 0.6964]], "relaxed_in": "r²SCAN+rVV10", "starting_structure": "a calculated one from the Alexandria database"}, "ground_state": {"method": "r²SCAN+rVV10", "program": "dft", "energy_above_hull_meV_per_atom": 3, "magnetic_order": "none"}, "notes_on_the_results": {"notes": ["Without the coupling, neither edge is a threefold level that lies clear of the other bands, so no split-off energy is given."]}, "run_times": {"this_property": ["r²SCAN single point, 2 runs (12 atoms): 25 s (3×3×3 k-mesh) and 63 s (100 k-points) on 4 vCPUs (Intel Xeon).", "r²SCAN single point with band energies, 2 runs (12 atoms, 3×3×3 k-mesh): 8 s (bands at 39 k-points) and 10 s (bands at 72 k-points) on 16 vCPUs (AMD EPYC).", "r²SCAN single point with band energies (12 atoms, 3×3×3 k-mesh, bands at 11 k-points): 55 s on 4 vCPUs (Intel Xeon).", "r²SCAN+SOC single point with band energies (12 atoms, 3×3×3 k-mesh, with a search for the band edges over many further k-points): 8.7 min on 16 vCPUs (AMD EPYC).", "Together these used 2.6 vCPU-hours."]}}